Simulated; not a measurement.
{"title": "Co-reactant's ligand exchange, on α-cristobalite SiO₂(101) with 4.9 single silanols per nm²: first VOCl₃ binds at O–H and loses Cl as HCl; and in this step H₂O replaces the grafted group's Cl with OH, releasing HCl", "sort": "co-reactant's ligand exchange", "process": "Steps of this sort occur in a co-reactant's half-cycle of atomic layer deposition. These molecules and this surface are one of many combinations that were calculated for comparison, and need not be a working process.", "equation": "O–VOCl₂* + H₂O → O–VOCl(OH)* + HCl", "notation": "A star marks what is bound to the surface. The atoms before a grafted atom count the surface's hydrogens that its ligands have taken, and it may be bonded to more.", "surface": "α-cristobalite SiO₂(101) with 4.9 single silanols per nm², carrying the product of O–H* + VOCl₃ → O–VOCl₂* + HCl. Its V atom is bonded to one O of the face's own", "molecules": ["VOCl₃, trichlorooxovanadium", "H₂O, water", "HCl, hydrogen chloride"], "series": [{"series": "on α-cristobalite SiO₂(101) with 4.9 single silanols per nm²: first MOCl₃ binds at O–H and loses Cl as HCl; and in this step H₂O replaces the grafted group's Cl with OH, releasing HCl", "what_changes": "the central atom M", "here": "V"}, {"series": "on α-cristobalite SiO₂(101) with 4.9 single silanols per nm²: first VOL₃ binds at O–H and loses L as HL; and in this step H₂O replaces the grafted group's L with OH, releasing HL", "what_changes": "the ligand L", "here": "Cl"}, {"series": "on α-cristobalite SiO₂(101) with 4.9 single silanols per nm²: first a precursor of V binds at O–H and loses Cl as HCl; and in this step H₂O replaces the grafted group's Cl with OH, releasing HCl", "what_changes": "the rest of the precursor", "here": "VOCl₃"}, {"series": "on α-cristobalite SiO₂(101) with 4.9 single silanols per nm²: first VOCl₃ binds at O–H and loses Cl as HCl; and in this step HY replaces the grafted group's Cl with Y, releasing HCl", "what_changes": "the molecule HY", "here": "H₂O"}, {"series": "on α-cristobalite SiO₂(101) with 4.9 single silanols per nm²: first VOCl₃ binds at O–H and loses Cl as HCl; and in this step H₂O replaces the grafted group's Cl with OH, releasing HCl, with or without a helper, whose own adsorption counts in energies from the gas", "what_changes": "the helping molecule", "here": "none"}], "method": {"slab": "The slab was cut from the bulk crystal, with two sheets of tetrahedra. Its lowest layers are held at the bulk's places, and their cut bonds are capped with H. Its top was annealed with the learned potential PET-MAD-S 1.6, and r²SCAN+rVV10 then chose among several forms. The cell has r²SCAN+rVV10's own lattice constants. For this record DFT relaxed all but the 40 held atoms of the slab's 115 (VSi₃₂H₁₅O₆₅Cl₂), in a periodic cell of 12.86 by 12.86 Å at 99° (1.63 nm²) that is 25 Å high.", "dft": "Plane-wave PAW DFT in our DFT code, with a cutoff of 540 eV (around which the plane waves fade out), the Γ point alone, Gaussian smearing of 0.01 eV and a dipole correction. Each gas is one molecule in a box, at the same cutoff. Structures were converged on r²SCAN+rVV10's own forces, to 0.03 eV/Å unless a doubt says otherwise, by our optimiser, in which a learned potential only chooses the next point. Each energy is then a single point with a search for lower electronic states, magnetic ones included. The values in HSE06-D3(BJ), rev-vdW-DF2, RPBE and ωB97M-V are such single points on r²SCAN+rVV10's structures, and not those methods' own minima or saddles. RPBE has no dispersion term, so can put a state that dispersion binds, as it does a large adsorbed molecule, far too high.", "search": "Paths were searched with the potential PET-MAD (PET-MAD-S 1.6, learned from r²SCAN without spin), with D3(BJ) added. From 4 choices of reacting atoms it relaxed 200 poses with the bonds half made, tried to climb from 32 of them to saddles, and drove the bonds from 20 other starts, and found 41 paths, repeats included. The choices were of these sorts: at the grafted V, with the molecule's hydrogen going straight to the Cl; at the grafted V, with the molecule's proton passed on by an OH bonded to one Si. A second learned potential made 154 further searches for saddles and relaxed 200 poses of the adsorbed gas. 5 of the lowest paths were then tried in DFT. The record gives one that runs downhill from the gas if there is one, and otherwise the lowest, preferring those without side reactions. Each saddle has a negative curvature in DFT, and was followed down on both sides. A lower path, or another reaction altogether, may exist. Any barrier between the gas and the path's start wasn't searched for in DFT.", "clusters": "A value “on a cluster” is the slab's in ωB97M-V, plus the named method's less ωB97M-V's on H7Cl2O4SiV, which is cut from each structure around the reacting atoms, with H on its 4 cut bonds. A gas is its own cluster. Those runs are our DFT code's, all-electron and scalar-relativistic, with the functionals in x2c-TZVPPall with added diffuse functions, and with no counterpoise correction. CCSD(T) is on restricted Hartree–Fock orbitals, with a frozen core and frozen natural orbitals, in x2c-TZVPPall, and MP2 adds the step to x2c-QZVPPall with diffuse functions, without extrapolating. Whatever the cluster leaves out, such as most of a molecule's binding by dispersion, stays the hybrid's. As a test of the cut, the change from r²SCAN+rVV10 to ωB97M-V in the barrier differs by 0.10 eV between cluster and slab, or 14% of that value.", "zero_point_terms": "They are harmonic, from the vibrations of 11 atoms at and around the reacting bonds, with all the others held. Each is for r²SCAN+rVV10's own states, and needn't suit a method whose value is between others.", "warnings": "The optimiser's points go through the program's interface for dynamics, which can warn of a trajectory's energy whenever the search jumps to an unrelated structure. A real change of electronic state at a given structure shows against its single point, and is then listed as a doubt."}, "known_errors": ["This sort of step missed our check against measurements. Against 4 measured apparent activation energies, of silanes with silica's OH and of water with Al–CH₃, with zero-point terms added, r²SCAN+rVV10 was off by 0.27 eV on average (31% of their mean size), and too low in 2. On the same structures the error was 0.26 eV (30%) in HSE06-D3(BJ), 0.28 eV (33%) in rev-vdW-DF2, 0.48 eV (56%) in RPBE. Of 5 differences over 0.3 eV between those cases, r²SCAN+rVV10 had the right sign in 3, and was off by 0.45 eV (55%) on average. One reference was measured in supercritical CO₂, and one is our slope through two measured rates. No barrier of a metal precursor, or on a nitride, was checked. As a rough test of energies, one molecule's ligand exchanges in r²SCAN+rVV10 released this share of a whole cycle's measured heat, which includes the film's condensation: 72% for Al₂O₃.", "In 97 random steps of this kind, searched with one potential, a second search with twice the tries found a path more than 0.1 eV lower, or one with no barrier, in 16, where barriers averaged 0.9 eV. Three slower ones hadn't ended, and neither search can find a mechanism that wasn't among its routes.", "On our structures, mostly of non-metals, VASP's single points repeated 133 of r²SCAN+rVV10's barriers to 0.008 eV on average (1% of their mean size), and 159 reaction energies to 0.012 eV (1%). A finer k-mesh moved such values by under 0.01 eV on average (under 1%), and by 0.17 eV at most.", "Energies are electronic ones, extrapolated to no smearing, with no zero-point, thermal or entropy terms and no spin–orbit coupling. They hold for this slab and coverage, and the slab's size wasn't varied for this case."], "reacting_bonds": {"site_and_mechanism": "at the grafted V, with the molecule's proton passed on by an OH bonded to one Si", "bonds_to_form": ["V112–O116", "H117–O97", "H101–Cl114"], "bonds_to_break": ["O116–H117", "O97–H101"], "bonds_free_to_break_or_stay": ["V112–Cl114"]}, "outcome": "One saddle was found on the path. The path's largest rise is from the adsorbed complex to the products apart.", "values": [{"quantity": "barrier", "definition": "The energy of the saddle less that of the adsorbed complex. The path itself starts 0.07 eV above the latter, and no barrier between those two was calculated.", "eV": {"r²SCAN+rVV10": 0.68, "CCSD(T) on a cluster": null, "HSE06-D3(BJ)": 0.76, "rev-vdW-DF2": 0.74, "RPBE": 1.18, "ωB97M-V": 0.81}, "agreement": "The slab's 4 methods with dispersion span 0.13 eV, or 19% of r²SCAN+rVV10's value.", "zero_point_term_to_add_eV": {"r²SCAN+rVV10": -0.18}}, {"quantity": "saddle's energy from the gas", "definition": "The energy of the saddle less that of the reactants apart. It's negative where the saddle lies below the gas's level.", "eV": {"r²SCAN+rVV10": -0.03, "CCSD(T) on a cluster": null, "HSE06-D3(BJ)": 0.08, "rev-vdW-DF2": 0.07, "RPBE": 0.84, "ωB97M-V": 0.19}, "agreement": "The slab's 4 methods with dispersion lie on both sides of zero, and span 0.22 eV.", "zero_point_term_to_add_eV": {"r²SCAN+rVV10": -0.07}}, {"quantity": "reverse barrier", "definition": "The energy of the saddle less that of the path's end.", "eV": {"r²SCAN+rVV10": 0.27, "CCSD(T) on a cluster": null, "HSE06-D3(BJ)": 0.38, "rev-vdW-DF2": 0.33, "RPBE": 0.61, "ωB97M-V": 0.46}, "agreement": "The slab's 4 methods with dispersion span 0.19 eV, or 70% of r²SCAN+rVV10's value.", "zero_point_term_to_add_eV": {"r²SCAN+rVV10": -0.07}}, {"quantity": "largest rise", "definition": "Each method's own largest rise from one state to a later one, between the reactants and the products, among the states that it calculated. In r²SCAN+rVV10 it's from the adsorbed complex to the products apart.", "eV": {"r²SCAN+rVV10": 0.91, "CCSD(T) on a cluster": null, "HSE06-D3(BJ)": 0.88, "rev-vdW-DF2": 0.86, "RPBE": 1.18, "ωB97M-V": 0.81}, "agreement": "The slab's 4 methods with dispersion span 0.10 eV, or 11% of r²SCAN+rVV10's value.", "zero_point_term_to_add_eV": {"r²SCAN+rVV10": -0.17}}, {"quantity": "adsorption energy", "definition": "The energy of the adsorbed complex less that of the reactants apart. It's negative where the gas binds, before it reacts. Only places near the reacting sites were searched.", "eV": {"r²SCAN+rVV10": -0.71, "CCSD(T) on a cluster": null, "HSE06-D3(BJ)": -0.68, "rev-vdW-DF2": -0.67, "RPBE": -0.34, "ωB97M-V": -0.62}, "agreement": "The slab's 4 methods with dispersion agree on the sign, and span 0.09 eV, or 13% of r²SCAN+rVV10's value. RPBE, without dispersion, has the same sign as r²SCAN+rVV10.", "zero_point_term_to_add_eV": {"r²SCAN+rVV10": 0.11}}, {"quantity": "reaction energy", "definition": "The energy of the products apart less that of the reactants apart. It's negative where the step releases energy. The surface after was relaxed from this path's end, and may not be in its lowest form.", "eV": {"r²SCAN+rVV10": 0.2, "CCSD(T) on a cluster": null, "HSE06-D3(BJ)": 0.21, "rev-vdW-DF2": 0.2, "RPBE": 0.31, "ωB97M-V": 0.17}, "agreement": "The slab's 4 methods with dispersion agree on the sign, and span 0.04 eV, or 20% of r²SCAN+rVV10's value. RPBE, without dispersion, has the same sign as r²SCAN+rVV10.", "zero_point_term_to_add_eV": {"r²SCAN+rVV10": -0.05}}, {"quantity": "reaction energy to the lowest product found", "definition": "The same equation's energy, to the lowest product of a separate search over sites and conformers, which a learned potential proposed and DFT relaxed. No path to that product was calculated. This case's series take this value. Its route or site, before it relaxed: at the grafted V, with the molecule's proton passed on by an OH bonded to one Si. In it O98 is bonded to H117 and Si74; V112 is bonded to O113, O105, O116 and Cl115; O116 is bonded to H118 and V112; H117 is bonded to O98.", "eV": {"r²SCAN+rVV10": 0.03, "HSE06-D3(BJ)": 0.07, "rev-vdW-DF2": 0.04, "RPBE": 0.11, "ωB97M-V": 0.0}, "agreement": "The slab's 4 methods with dispersion span 0.07 eV."}, {"quantity": "reaction energy before anything leaves", "definition": "The energy of the path's end less that of the reactants apart.", "eV": {"r²SCAN+rVV10": -0.3, "CCSD(T) on a cluster": null, "HSE06-D3(BJ)": -0.3, "rev-vdW-DF2": -0.26, "RPBE": 0.23, "ωB97M-V": -0.27}, "agreement": "The slab's 4 methods with dispersion agree on the sign, and span 0.04 eV, or 13% of r²SCAN+rVV10's value. RPBE, without dispersion, has the opposite sign to r²SCAN+rVV10.", "zero_point_term_to_add_eV": {"r²SCAN+rVV10": 0.0}}, {"quantity": "desorption energy of what leaves", "definition": "The energy of the products apart less that of the path's end. It includes the surface's relaxation afterwards, and no barrier to it was searched for.", "eV": {"r²SCAN+rVV10": 0.5, "CCSD(T) on a cluster": null, "HSE06-D3(BJ)": 0.5, "rev-vdW-DF2": 0.46, "RPBE": 0.08, "ωB97M-V": 0.43}, "agreement": "The slab's 4 methods with dispersion agree on the sign, and span 0.07 eV, or 14% of r²SCAN+rVV10's value. RPBE, without dispersion, has the same sign as r²SCAN+rVV10.", "zero_point_term_to_add_eV": {"r²SCAN+rVV10": -0.06}}], "rate_constants": {"about": "log₁₀ of rates in s⁻¹ over one saddle at one site, by harmonic transition-state theory. Each takes its method's energies, and r²SCAN+rVV10's quantum vibrations of the atoms that the zero-point terms cover, with those under 50 cm⁻¹ raised to that. The spread is that of the methods with dispersion. It isn't the whole error, since tunnelling, other paths, anharmonic motion and the other atoms' entropy are left out. None is given where a barrier is too low for the theory, or from a molecule that the method binds by under 3kT. They haven't been checked against measurements, and aren't rates of growth or etching.", "tables": [{"of": "From the gas over the saddle. It's for a free site and an ideal gas at 1 Torr, and holds while adsorbed molecules mostly desorb again. None is given where they would mostly fill the site. The products lie above this saddle, so the whole step can be far slower.", "rates": [{"celsius": 100, "log10_per_second": {"r²SCAN+rVV10": 2.7, "HSE06-D3(BJ)": 1.2, "rev-vdW-DF2": 1.3, "RPBE": -9.0, "ωB97M-V": -0.3}, "spread_in_decades": 3.0}, {"celsius": 200, "log10_per_second": {"r²SCAN+rVV10": 2.2, "HSE06-D3(BJ)": 1.1, "rev-vdW-DF2": 1.2, "RPBE": -7.0, "ωB97M-V": -0.1}, "spread_in_decades": 2.3}, {"celsius": 300, "log10_per_second": {"r²SCAN+rVV10": 2.0, "HSE06-D3(BJ)": 1.0, "rev-vdW-DF2": 1.1, "RPBE": -5.7, "ωB97M-V": 0.1}, "spread_in_decades": 1.9}, {"celsius": 400, "log10_per_second": {"r²SCAN+rVV10": 1.8, "HSE06-D3(BJ)": 1.0, "rev-vdW-DF2": 1.0, "RPBE": -4.7, "ωB97M-V": 0.2}, "spread_in_decades": 1.6}]}, {"of": "From the adsorbed complex over the saddle. The molecule can desorb instead, so this doesn't rank gases by how readily they react. The products lie above this saddle, so the whole step can be far slower.", "rates": [{"celsius": 100, "log10_per_second": {"r²SCAN+rVV10": 4.9, "HSE06-D3(BJ)": 3.9, "rev-vdW-DF2": 4.1, "RPBE": -1.8, "ωB97M-V": 3.2}, "spread_in_decades": 1.7}, {"celsius": 200, "log10_per_second": {"r²SCAN+rVV10": 6.3, "HSE06-D3(BJ)": 5.4, "rev-vdW-DF2": 5.7, "RPBE": 1.0, "ωB97M-V": 4.9}, "spread_in_decades": 1.4}, {"celsius": 300, "log10_per_second": {"r²SCAN+rVV10": 7.1, "HSE06-D3(BJ)": 6.5, "rev-vdW-DF2": 6.6, "RPBE": 2.8, "ωB97M-V": 6.0}, "spread_in_decades": 1.1}, {"celsius": 400, "log10_per_second": {"r²SCAN+rVV10": 7.8, "HSE06-D3(BJ)": 7.2, "rev-vdW-DF2": 7.3, "RPBE": 4.0, "ωB97M-V": 6.8}, "spread_in_decades": 1.0}]}, {"of": "Backwards from the path's end over the saddle. The molecule can desorb instead, so this doesn't rank gases by how readily they react.", "rates": [{"celsius": 100, "log10_per_second": {"r²SCAN+rVV10": 9.1, "HSE06-D3(BJ)": 7.7, "rev-vdW-DF2": 8.3, "RPBE": null, "ωB97M-V": 6.6}, "spread_in_decades": 2.5}, {"celsius": 200, "log10_per_second": {"r²SCAN+rVV10": 9.6, "HSE06-D3(BJ)": 8.5, "rev-vdW-DF2": 9.0, "RPBE": null, "ωB97M-V": 7.7}, "spread_in_decades": 1.9}, {"celsius": 300, "log10_per_second": {"r²SCAN+rVV10": 10.0, "HSE06-D3(BJ)": 9.1, "rev-vdW-DF2": 9.4, "RPBE": null, "ωB97M-V": 8.4}, "spread_in_decades": 1.6}, {"celsius": 400, "log10_per_second": {"r²SCAN+rVV10": 10.2, "HSE06-D3(BJ)": 9.4, "rev-vdW-DF2": 9.8, "RPBE": null, "ωB97M-V": 8.8}, "spread_in_decades": 1.4}]}]}, "notes": ["CCSD(T) on a cluster gave no energy for the surface before the step, the saddle, the path's end, the adsorbed complex and the surface after the step. Its T₁ diagnostic of 0.029 is too large for one reference to be trusted."], "states": {"about": "All of these are r²SCAN+rVV10's, unless a key names another method. An atom's number is its place in the cell, and a bonded neighbour is any atom within about 1.3 times the sum of the covalent radii, which at a saddle can be a mere contact. Energies count from the surface before the step, with any arriving gas far away. An imaginary wavenumber is from DFT's curvature along a direction that the optimiser's model gave, so its size is a lower limit. Stiff vibrations are the harmonic ones above 1300 cm⁻¹, of the atoms around the reacting bonds alone. A slab's gap and edges are those of the whole thin slab at its k-points, surface states and underside included, so they aren't the material's own. Where a molecule has no bound empty level, its LUMO is a state of its box. The dipole is the whole cell's, and is positive where its positive end is on top.", "in_order": [{"state": "the surface before the step", "is": "a minimum", "lengths_Å": {"H101–Cl114": 4.19, "O97–H101": 0.96, "V112–Cl114": 2.16}, "stiff_vibrations_per_cm": [3785], "bonded_neighbours_Å": {"O97": "H101 0.96, Si73 1.62", "H101": "O97 0.96", "V112": "O113 1.57, O105 1.73, Cl115 2.14, Cl114 2.16", "Cl114": "V112 2.16"}, "bader_charges_e": {"O97": -1.45, "H101": 0.62, "V112": 2.13, "Cl114": -0.49}, "gap_eV": {"r²SCAN+rVV10": 3.23, "HSE06-D3(BJ)": 4.54}, "band_edges_from_the_vacuum_eV": {"r²SCAN+rVV10": {"highest_filled": -8.24, "lowest_empty": -5.01}, "HSE06-D3(BJ)": {"highest_filled": -9.13, "lowest_empty": -4.6}}, "dipole_e_Å": -0.06}, {"state": "the arriving gas", "is": "a molecule of H₂O", "lengths_Å": {"O116–H117": 0.96}, "stiff_vibrations_per_cm": [1642, 3811, 3913], "bonded_neighbours_Å": {"O116": "H117 0.96, H118 0.96", "H117": "O116 0.96"}, "bader_charges_e": {"O116": -1.13, "H117": 0.57}, "homo_lumo_gap_eV": {"r²SCAN+rVV10": 7.22, "HSE06-D3(BJ)": 7.97}}, {"state": "the adsorbed complex", "is": "a minimum off the path, the lowest that was found with the gas whole, which may lie at another site", "energy_eV": -0.71, "lengths_Å": {"O116–H117": 0.99, "H117–O106": 1.71, "O116–H102": 1.83}, "stiff_vibrations_per_cm": [1648, 3348, 3776, 3844], "bonded_neighbours_Å": {"H102": "O98 0.98", "O106": "H109 0.97, Si82 1.63", "O116": "H118 0.96, H117 0.99", "H117": "O116 0.99"}, "bader_charges_e": {"H102": 0.65, "O106": -1.46, "O116": -1.21, "H117": 0.64, "sum over the atoms from the gas": 0.02}, "gap_eV": {"r²SCAN+rVV10": 3.18, "HSE06-D3(BJ)": 4.47}, "dipole_e_Å": 0.11}, {"state": "the path's start", "is": "a minimum", "energy_eV": -0.64, "lengths_Å": {"V112–O116": 2.05, "H117–O97": 1.74, "H101–Cl114": 2.12, "O116–H117": 0.99, "O97–H101": 0.98, "V112–Cl114": 2.36}}, {"state": "the saddle", "is": "a saddle", "energy_eV": -0.03, "lengths_Å": {"V112–O116": 1.84, "H117–O97": 1.06, "H101–Cl114": 1.56, "O116–H117": 1.41, "O97–H101": 1.2, "V112–Cl114": 2.94}, "angles_deg": {"H117–O116–V112": 118, "Cl114–V112–O116": 77, "O116–H117–O97": 165, "H101–O97–H117": 93, "O97–H101–Cl114": 160, "V112–Cl114–H101": 86}, "imaginary_wavenumber_per_cm": 458, "stiff_vibrations_per_cm": [1532, 2221, 3348], "bonded_neighbours_Å": {"O97": "H117 1.06, H101 1.20, Si73 1.65", "H101": "O97 1.20, Cl114 1.56", "V112": "O113 1.56, O105 1.77, O116 1.84, Cl115 2.16", "Cl114": "H101 1.56", "O116": "H118 0.99, V112 1.84", "H117": "O97 1.06"}, "bader_charges_e": {"O97": -1.45, "H101": 0.56, "V112": 2.21, "Cl114": -0.6, "O116": -1.2, "H117": 0.67}, "gap_eV": {"r²SCAN+rVV10": 2.75, "HSE06-D3(BJ)": 3.92}, "dipole_e_Å": -0.61}, {"state": "the path's end", "is": "a minimum", "energy_eV": -0.3, "lengths_Å": {"V112–O116": 1.77, "H117–O97": 0.98, "H101–Cl114": 1.32, "O116–H117": 1.71, "O97–H101": 1.73, "V112–Cl114": 4.17}, "stiff_vibrations_per_cm": [2431, 3208, 3375], "bonded_neighbours_Å": {"O97": "H117 0.98, Si73 1.62", "H101": "Cl114 1.32", "V112": "O113 1.56, O105 1.77, O116 1.77, Cl115 2.15", "Cl114": "H101 1.32", "O116": "H118 0.99, V112 1.77", "H117": "O97 0.98"}, "bader_charges_e": {"O97": -1.48, "H101": 0.4, "V112": 2.2, "Cl114": -0.41, "O116": -1.15, "H117": 0.66}, "gap_eV": {"r²SCAN+rVV10": 3.59, "HSE06-D3(BJ)": 4.79}, "dipole_e_Å": -0.45}, {"state": "the surface after the step", "is": "a minimum", "lengths_Å": {"V112–O116": 1.76, "H117–O97": 0.97, "O116–H117": 1.79}, "stiff_vibrations_per_cm": [3237, 3576], "bonded_neighbours_Å": {"O97": "H117 0.97, Si73 1.60", "V112": "O113 1.57, O116 1.76, O105 1.77, Cl115 2.15", "O116": "H118 0.99, V112 1.76", "H117": "O97 0.97"}, "bader_charges_e": {"O97": -1.49, "V112": 2.2, "O116": -1.14, "H117": 0.65}, "gap_eV": {"r²SCAN+rVV10": 3.76, "HSE06-D3(BJ)": 5.11}, "band_edges_from_the_vacuum_eV": {"r²SCAN+rVV10": {"highest_filled": -8.39, "lowest_empty": -4.63}, "HSE06-D3(BJ)": {"highest_filled": -9.25, "lowest_empty": -4.14}}, "dipole_e_Å": -0.29}, {"state": "the leaving gas", "is": "a molecule of HCl", "lengths_Å": {"H101–Cl114": 1.28}, "stiff_vibrations_per_cm": [2969], "bonded_neighbours_Å": {"H101": "Cl114 1.28", "Cl114": "H101 1.28"}, "bader_charges_e": {"H101": 0.29, "Cl114": -0.29}, "homo_lumo_gap_eV": {"r²SCAN+rVV10": 7.77, "HSE06-D3(BJ)": 8.29}}]}, "structures": {"about": "Positions in Å of the reacting groups and the atoms that hold them, with the vacuum along +z. The slab is periodic in its plane, so two bonded atoms may be printed a cell apart. The minima and saddles are r²SCAN+rVV10's.", "the path's start": "Si73 4.90 7.35 12.35; O97 4.93 7.79 13.92; H101 4.18 8.31 14.28; O105 4.95 11.86 14.34; V112 5.60 10.94 15.69; O113 5.35 11.70 17.02; Cl114 3.62 9.66 15.81; Cl115 7.74 11.47 15.35; O116 6.41 9.05 15.77; H117 5.88 8.40 15.24; H118 7.32 8.98 15.40", "the saddle": "Si73 4.86 7.37 12.39; O97 4.79 7.85 13.96; H101 3.93 8.48 14.53; O105 4.99 11.73 14.31; V112 5.85 10.86 15.59; O113 5.30 11.23 17.01; Cl114 3.26 9.45 15.54; Cl115 7.83 11.72 15.48; O116 6.33 9.10 15.39; H117 5.57 8.29 14.53; H118 7.26 8.92 15.12", "the path's end": "Si73 4.85 7.39 12.41; O97 4.68 7.93 13.93; H101 3.32 8.43 14.87; O105 5.04 11.63 14.26; V112 6.00 11.04 15.62; O113 5.14 11.21 16.92; Cl114 2.44 8.88 15.74; Cl115 7.83 12.16 15.76; O116 6.39 9.32 15.46; H117 5.38 8.36 14.47; H118 7.25 9.05 15.03"}, "run_times": ["search for the lowest product with the learned potential PET-MAD and D3(BJ), 2 runs (117 to 118 atoms): 307 to 695 s each on 16 vCPUs (AMD EPYC).", "first guesses at the step's saddles with the learned potential PET-MAD and D3(BJ), 2 runs (117 to 118 atoms): 385 to 767 s each on 16 vCPUs (AMD EPYC).", "relaxations with a learned potential, and not DFT, 3 runs (115 to 118 atoms): 20 to 46 s each on one shared H100.", "checks of the proposed structures with the learned potential PET-MAD and D3(BJ), 3 runs (117 to 118 atoms): 27 to 813 s each on 8 vCPUs (AMD EPYC, Intel Xeon).", "r²SCAN+rVV10 relaxation in our DFT code, with the learned potential PET-MAD choosing the steps, 15 runs (112 to 118 atoms): 32 to 86 s each on 16 vCPUs (AMD EPYC, Intel Xeon).", "r²SCAN+rVV10 single point in our DFT code, with a search for lower electronic states, 18 runs (112 to 118 atoms): 43 to 407 s each on 16 vCPUs (AMD EPYC, AMD EPYC 9755, Intel Xeon).", "r²SCAN+rVV10 relaxation of a molecule in our DFT code, with the learned potential PET-MAD choosing the steps, 3 runs (2 to 5 atoms): 12 to 21 s each on 8 vCPUs (AMD EPYC).", "r²SCAN+rVV10 single point of a molecule in our DFT code, with a search for lower electronic states, 3 runs (2 to 5 atoms): 12 to 38 s each on 8 vCPUs (AMD EPYC).", "search for the step's paths with the learned potential PET-MAD and D3(BJ) (118 atoms): 6,814 s on 16 vCPUs (AMD EPYC).", "searches for saddles and their ends with a learned potential, and not DFT, 3 runs (118 atoms): 19 to 75 s each on one shared H100.", "turning groups about their bonds, with no energies: 2 s on 4 vCPUs (AMD EPYC).", "r²SCAN+rVV10 search for saddles and their ends in our DFT code, with the learned potential PET-MAD choosing the steps (118 atoms): 738 s on 16 vCPUs (AMD EPYC).", "rev-vdW-DF2 single point in our DFT code, with a search for lower electronic states, 2 runs (115 to 116 atoms): 65 to 77 s each on 16 vCPUs (Intel Xeon).", "RPBE single point in our DFT code, with a search for lower electronic states, 2 runs (115 to 116 atoms): 23 to 24 s each on 16 vCPUs (AMD EPYC).", "HSE06-D3(BJ) single point in our DFT code, with a search for lower electronic states (116 atoms): 27 s on one H100.", "ωB97M-V single point in our DFT code, with a search for lower electronic states (116 atoms): 31 s on one H100.", "rev-vdW-DF2 single point of a molecule in our DFT code, with a search for lower electronic states, 2 runs (2 to 3 atoms): 11 to 14 s each on 8 vCPUs (AMD EPYC).", "RPBE single point of a molecule in our DFT code, with a search for lower electronic states, 2 runs (2 to 3 atoms): 6 to 8 s each on 8 vCPUs (AMD EPYC).", "HSE06-D3(BJ) single point of a molecule in our DFT code, with a search for lower electronic states, 2 runs (2 to 3 atoms): 12 s each on 8 vCPUs (AMD EPYC).", "ωB97M-V single point of a molecule in our DFT code, with a search for lower electronic states, 2 runs (2 to 3 atoms): 34 to 35 s each on 8 vCPUs (AMD EPYC).", "HSE06-D3(BJ) single point in our DFT code, with a search for lower electronic states (115 atoms): 13 s on one H200.", "ωB97M-V single point in our DFT code, with a search for lower electronic states (115 atoms): 25 s on one H200.", "rev-vdW-DF2 single points on 4 structures in our DFT code, with a search for lower electronic states (118 atoms): 277 s on 16 vCPUs (Intel Xeon).", "RPBE single points on 4 structures in our DFT code, with a search for lower electronic states (118 atoms): 190 s on 16 vCPUs (Intel Xeon).", "HSE06-D3(BJ) single points on 4 structures in our DFT code, with a search for lower electronic states (118 atoms): 60 s on one H100.", "ωB97M-V single points on 4 structures in our DFT code, with a search for lower electronic states (118 atoms): 176 s on one H100.", "r²SCAN+rVV10 force constants by finite differences in our DFT code, 5 runs (115 to 118 atoms): 427 to 1,264 s each on 16 vCPUs (AMD EPYC, Intel Xeon, Intel Xeon 6975P-C).", "r²SCAN+rVV10 force constants by finite differences in our DFT code, 2 runs (2 to 3 atoms): 35 to 73 s each on 8 vCPUs (AMD EPYC, Intel Xeon).", "single points of a molecule or a capped cluster in HSE06-D3(BJ), ωB97M-V, r²SCAN+rVV10, in a triple-zeta basis, in our DFT code, 7 runs (2 to 15 atoms): 4 to 14 s each on 8 vCPUs (AMD EPYC).", "CCSD(T) of a molecule or a capped cluster in a triple-zeta basis, with MP2 in a quadruple-zeta one, in our DFT code, 5 runs (12 to 15 atoms): 51 to 159 s each on 16 vCPUs (AMD EPYC, Intel Xeon, Intel Xeon 6975P-C, Intel Xeon Platinum 8488C).", "CCSD(T) of a molecule or a capped cluster in a triple-zeta basis, with MP2 in a quadruple-zeta one, in our DFT code, 2 runs (2 to 3 atoms): 4 s each on 8 vCPUs (AMD EPYC)."]}